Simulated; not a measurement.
{"formula": "Sr2NiScPO3", "space_group": "P4/nmm", "property": "surface energy and work function", "of": {"face": "(1 0 0)", "termination": "Sr2NiScPO3, with Sr2NiScPO3 at 2.02 Å beneath it as cut"}, "method": {"name": "r²SCAN on a slab", "program": "dft", "known_error": "In our r²SCAN tests, work functions were 0.2 eV too low on average and up to 0.7 (37 faces of 16 crystals), and five elements' mean surface energies within 21% of measurement; compounds' are untested."}, "notes": ["The slab has no spin, so any moment that Ni would take up at the face is left out.", "The surface stress is rough: in our test on one face of a metal, it went from 0.8 to 1.9 N/m with the mesh and the thickness.", "The cut breaks 13.0 Sr–O (2.55 to 2.87 Å), 6.5 Sr–P (3.31 Å), 3.3 Ni–P (2.26 Å) and 3.3 Sc–O (2.04 Å) bonds per nm², for the two new faces together.", "The slab is bare and stoichiometric. A learned potential (PET-OMat) chose its cut and starting positions, from which r²SCAN relaxed it. A reconstruction may have been missed, and no other thickness was tried."], "structure": {"origin_choice": 2, "cell": {"a": 4.032, "c": 15.245}, "sites": [["Sr", "2c", 0.25, 0.25, 0.1766], ["Sr", "2c", 0.25, 0.25, 0.4111], ["Ni", "2a", 0.75, 0.25, 0], ["Sc", "2c", 0.25, 0.25, 0.699], ["P", "2c", 0.25, 0.25, 0.9333], ["O", "2c", 0.25, 0.25, 0.5691], ["O", "4f", 0.75, 0.25, 0.2789]], "relaxed_in": "r²SCAN", "starting_structure": "a calculated one from the Open Quantum Materials Database", "slab": {"atoms": 48, "thickness_A": 12.1, "surface_cell": {"a": 4.03, "b": 15.24, "gamma": 90.0}}}, "values": {"surface_energy_J_per_m2": 0.91, "work_function_eV": 2.76, "tensile_surface_stress_averaged_over_directions_N_per_m": 1.2, "outer_atoms_move_out_from_slab_middle_A": {"Sr": {"least": -0.38, "greatest": -0.01}, "Ni": -0.36, "Sc": 0.05, "P": 0.1, "O": {"least": -0.48, "greatest": 0.19}}}, "ground_state": {"method": "r²SCAN", "program": "dft", "energy_above_hull_meV_per_atom": 0, "magnetic_order": "none"}, "run_times": {"this_property": ["The learned potential PET-OMat, first guess at the structure, which DFT may not use (16 atoms): 10 s on 4 vCPUs (Intel Xeon).", "The learned potential PET-OMat, screening and relaxations of candidate slabs, 3 runs (at most 112 atoms): from 30 s (1 face) to 5.3 min (15 faces) on 16 vCPUs (AMD EPYC), summing to 6.7 min.", "r²SCAN relaxation in a fixed cell (16 atoms, 81 k-points, cell with vacuum, 3 steps): 39 s on 4 vCPUs (Intel Xeon Platinum 8259CL).", "r²SCAN relaxation in a fixed cell, 2 runs (cell with vacuum): 80 s (64 atoms, 21 k-points, 5 steps) and 1.7 min (48 atoms, 27 k-points, 8 steps) on 16 vCPUs (Intel Xeon).", "r²SCAN single point, 4 runs (16 atoms): from 34 s (196 k-points, cell with vacuum) to 5.2 min (920 k-points) on 4 vCPUs (Intel Xeon), summing to 9.2 min.", "r²SCAN single point, 2 runs (cell with vacuum): 72 s (48 atoms, 56 k-points) and 1.8 min (64 atoms, 40 k-points) on 16 vCPUs (Intel Xeon).", "Together these used 4.0 vCPU-hours.", "These runs were for 3 cuts of its faces together."]}}